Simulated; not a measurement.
{"formula": "Sb2Te2Se", "space_group": "R3m", "property": "piezoelectric response", "method": {"name": "r²SCAN+rVV10, from the Berry phases and stresses of strained cells, the Born charges and the vibrations at Γ, at 0 K, with the response to a field in r²SCAN", "program": "dft", "known_error": "In our tests of r²SCAN on three crystals like wurtzite, d₃₃ was 2 to 20% from the measured one, and a soft crystal's coefficients, or those whose electrons' and atoms' parts largely cancel, can be much further off."}, "notes": ["The coefficients are the independent ones of one domain, in Voigt's notation, with x along a and y in the plane of a and b. e is for a held strain, and d for a free crystal.", "The remaining notes are on the crystal's structure and ground state.", "The ground state's two gaps alone don't show whether spin–orbit coupling has inverted the bands.", "Without spin–orbit coupling, a narrow gap in r²SCAN+rVV10 of a compound of Sb, Te, Hg or Tl can be too wide as well as too narrow.", "With spin–orbit coupling a gap in r²SCAN+rVV10 is usually too narrow, unless the bands are inverted, so it needn't be nearer the real one than the gap without."], "caution": "Some of these results are doubtful; see the notes after them.", "structure": {"cell": {"a": 4.202, "c": 30.187}, "sites": [["Sb", "3a", 0, 0, 0], ["Sb", "3a", 0, 0, 0.1995], ["Te", "3a", 0, 0, 0.3906], ["Te", "3a", 0, 0, 0.5986], ["Se", "3a", 0, 0, 0.8178]], "relaxed_in": "r²SCAN+rVV10", "starting_structure": "a calculated one from the Alexandria database"}, "values": {"largest_longitudinal_e_C_per_m2": 1.93, "largest_longitudinal_d_pC_per_N": 58.3, "largest_shear_d_pC_per_N": 113, "size_of_hydrostatic_d_pC_per_N": 18.8, "largest_longitudinal_g_mV_m_per_N": 94.6, "largest_thickness_coupling_k2_percent": 6.1, "largest_shear_thickness_coupling_k2_percent": 5.6, "largest_clamped_film_e31f_C_per_m2": 2.87, "largest_harvesting_figure_GPa": 3.2, "e_C_per_m2": {"e15": -0.43, "e22": 1.83, "e31": -0.2, "e33": -0.74}, "d_pC_per_N": {"d15": -66.1, "d22": 45.9, "d31": 2.7, "d33": -24.2}, "elastic_constants_GPa": {"C11": 79.8, "C12": 24.3, "C13": 19.8, "C33": 35.0, "C44": 21.5, "C14": -10.8}}, "ground_state": {"method": "r²SCAN+rVV10", "program": "dft", "energy_above_hull_meV_per_atom": 30, "magnetic_order": "none"}, "notes_on_the_results": {"notes": ["The longitudinal e is largest in size along (x, y, z) = (0.00, −0.98, 0.19), at −1.93 C/m². Of that, −0.23 comes from the electrons with the atoms held, and −1.70 from the atoms' shifts, to which the vibration at 48 cm⁻¹ (73% Sb and 27% Te, by kinetic energy) gives −1.00.", "A plate's most nearly longitudinal thickness vibration has a coupling k² of up to 6.1%, with the plate's normal along c. Along it, the static permittivity with the cell held is 26.9, and the stiffness against stretching is 35 GPa. A shear thickness vibration's k² is up to 5.6%, with the normal along a. Its motion is along (x, y, z) = (0.00, 0.58, 0.82), with an e of 1.41 C/m² in size and a stiffness at zero field of 13.4 GPa. The static permittivity along that normal is 284.", "In a film that its substrate holds in the plane, the transverse coefficient e₃₁,f, which is the charge on its faces for a stretch in the plane, is up to 2.87 C/m² in size, with the film's normal along (x, y, z) = (0.00, 1.00, 0.02). With that normal, e₃₁,f is −2.87 C/m² for a stretch along (x, y, z) = (1.00, 0.00, 0.00), against −0.54 for one across that. Of the −2.87, −0.34 comes from the electrons with the atoms held, and −2.53 from the atoms' shifts, to which the vibration at 57 cm⁻¹ (48% Sb, 33% Se and 19% Te, by kinetic energy) gives −1.43. The harvesting figure e₃₁,f²/ε is up to 3.2 GPa, with the normal along (x, y, z) = (0.00, 1.00, 0.05), where the film's relative permittivity is 290.", "In size, the largest longitudinal d is 58.3 pC/N, along (x, y, z) = (0.00, −0.93, 0.37). The largest voltage coefficient g of a plate with electrodes on its faces, which is d over the free crystal's permittivity, both along its normal, is 94.6 mV m/N, along c. The largest shear coefficient of any cut is 113 pC/N in size, with the field along a, and the shear in a plane that contains the field. The hydrostatic coefficient, which is the polarisation that an equal pressure on all sides gives, is 18.8 pC/N in size. For a field along the polar axis, in whichever sense gives the larger result, the least of the three principal strain coefficients is −2.7 pC/N.", "Spin–orbit coupling more than halves the gap in r²SCAN+rVV10, so these values, which leave it out, may be far off.", "The remaining notes are on the crystal's structure and ground state.", "The crystal lies 30 meV per atom above another structure of this formula, a measured one (COD 9007591) in space group R-3m."]}, "run_times": {"this_property": ["r²SCAN+rVV10 finite-difference Γ-point phonons with their ground state, 2 runs (5 atoms): 41 s (338 k-points) and 2.4 min (1,058 k-points) on 16 vCPUs (AMD EPYC).", "r²SCAN DFPT permittivity and Born charges with their ground state (5 atoms, 338 k-points, 1,728-point k-mesh for the density and further k-points of its own for the field's response): 80 s on 16 vCPUs (AMD EPYC).", "r²SCAN+rVV10 single point with Berry-phase polarisation (5 atoms, 11×11×11 k-mesh): 90 s on 4 vCPUs (AMD EPYC).", "r²SCAN+rVV10 single point with Berry-phase polarisation, 4 runs (5 atoms, 11×11×11 k-mesh): 67 to 92 s each on 16 vCPUs (AMD EPYC), summing to 5.3 min.", "Together these used 2.7 vCPU-hours."]}}